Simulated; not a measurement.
{"formula": "CrMoO4F", "space_group": "P4/nmm", "property": "dielectric response", "method": {"name": "r²SCAN+U (U = 1 eV on Cr and 2.7 eV on Mo) finite displacements for the vibrations and the Born charges, by forces and Berry phases, and HSE06 perturbation theory for the electronic permittivity, at 0 K, in its magnetic order and averaged over that order's domains", "program": "dft", "known_error": "In our tests of this method on magnetic insulators in which HSE06 gave a value, most of them with a U, the electronic permittivity was typically 5% from the measured one (12 crystals, whose mean errors reached 10%), and the static one typically 7% (15, many measured at room temperature, whose mean errors reached 21%)."}, "notes": ["Perturbation theory here doesn't take r²SCAN with spin, so the electronic permittivity is HSE06's, on the same structure.", "The indices and the reflectance, at normal incidence, hold well below the gap and above the vibrations, and the polarisability is by Clausius and Mossotti's relation. A single permittivity is a mean over directions, and the single index and the reflectance follow from the mean electronic permittivity. The principal indices are listed lowest first, and the birefringence is their spread.", "Tensors have x along a and y in the plane of a and b, and a Born tensor is that of the atom at its site's listed position, with a row for each direction of the field.", "The listed frequencies are harmonic, at Γ and transverse, with each degenerate set given once, and a negative one is imaginary. Stability away from Γ wasn't calculated.", "The remaining notes are on the crystal's structure and ground state.", "In our tests on oxides, the gap in r²SCAN with a U missed measured ones by 0.5 eV on average, and was about as often too wide as too narrow.", "r²SCAN+U can choose the wrong magnetic order, or give one to a crystal that really has none."], "values": {"static_permittivity": null, "electronic_permittivity": 3.82, "ionic_permittivity": null, "refractive_index": 1.95, "principal_refractive_indices": [1.742, 2.053, 2.053], "birefringence": 0.311, "reflectance_below_the_gap": 0.104, "electronic_polarisability_Å3_per_formula_unit": 10.6, "static_permittivity_tensor": null, "electronic_permittivity_tensor": [[4.21, 0, 0], [0, 4.21, 0], [0, 0, 3.03]], "born_charges_e": [{"site": "Cr", "mean": 4.43, "tensor": [[4.93, 0, 0], [0, 4.93, 0], [0, 0, 3.45]]}, {"site": "Mo", "mean": 4.63, "tensor": [[5.07, 0, 0], [0, 5.07, 0], [0, 0, 3.75]]}, {"site": "O", "mean": -1.92, "tensor": [[-0.63, 0, 0], [0, -3.98, 1.36], [0, 0.5, -1.15]]}, {"site": "F", "mean": -1.38, "tensor": [[-0.77, 0, 0], [0, -0.77, 0], [0, 0, -2.61]]}], "infrared_active_frequencies_cm-1": [186, 206, 267, 305, 390, 393, 436, 821, 944], "permittivity_that_each_adds": null, "other_optical_frequencies_cm-1": [-68, 101, 113, 170, 175, 222, 231, 302, 319, 357, 384, 409, 412, 416, 450, 824, 831, 961, 974], "highest_polar_longitudinal_frequency_cm-1": 1000}, "structure": {"origin_choice": 2, "cell": {"a": 6.824, "c": 3.941}, "sites": [["Cr", "2c", 0.25, 0.25, 0.252], ["Mo", "2a", 0.75, 0.25, 0], ["O", "8i", 0.25, 0.5352, 0.2492], ["F", "2c", 0.25, 0.25, 0.7513]], "relaxed_in": "r²SCAN+U (U = 1 eV on Cr and 2.7 eV on Mo)", "starting_structure": "a calculated one from the Open Quantum Materials Database"}, "ground_state": {"method": "r²SCAN+U", "program": "dft", "energy_above_hull_meV_per_atom": 21, "magnetic_order": "antiferromagnetic"}, "notes_on_the_results": {"notes": ["The static permittivity is too unsure to count as a result. A vibration at Γ is imaginary, at 68i cm⁻¹, so in r²SCAN+U the crystal would distort, unless zero-point motion or heat holds it. The ions' response holds only at a minimum. Moving the atoms along the vibration at 68i cm⁻¹ would lower the space group to P4/n. As calculated, the static permittivity would be 9.27 in the plane of a and b and 5.93 along c, with a mean of 8.16.", "The lowest optical vibration's kinetic energy is 100% O, and the highest one's 100% O.", "The structure's symmetry forbids piezoelectricity.", "For comparison, the crystal was relaxed again and calculated wholly in PBEsol, with a U of 2.8 eV on Cr and 4.38 eV on Mo. Its volume there is 0.3% smaller. Its gap on the k-mesh is then 2.18 eV. That gives a mean electronic permittivity of 4.54 and no firm static one, with the lowest vibration at 51i cm⁻¹. That relaxation, and any run in PBEsol with phonons or Berry phases, count in this record's times, but not in its values."]}, "run_times": {"this_property": ["r²SCAN+U finite-difference Γ-point phonons with their ground state (28 atoms, 45 k-points, spin-polarised): 11 min on 16 vCPUs (Intel Xeon).", "r²SCAN+U single point with Berry-phase polarisation, 15 runs (28 atoms, 4×4×4 k-mesh, spin-polarised): 19 to 62 s each on 16 vCPUs (Intel Xeon), summing to 10 min.", "HSE06 single point (28 atoms, 16 k-points, spin-polarised): 74 s on 16 vCPUs (Intel Xeon).", "HSE06 DFPT permittivity and Born charges with their ground state (28 atoms, 16 k-points, further k-points of its own for the field's response, spin-polarised): 9.1 min on 32 vCPUs (Intel Xeon).", "PBEsol+U single point (28 atoms, 3×3×3 k-mesh, spin-polarised): 16 s on 4 vCPUs (AMD EPYC).", "PBEsol+U single point (28 atoms, 96 k-points, spin-polarised): 15 s on 16 vCPUs (AMD EPYC).", "PBEsol+U relaxation (28 atoms, 3×3×3 k-mesh, spin-polarised, 5 steps): 11 s on 16 vCPUs (AMD EPYC).", "PBEsol+U single point with band energies, 2 runs (28 atoms, 96 k-points, spin-polarised): 17 s (bands at 8 k-points) and 23 s (bands at 53 k-points) on 16 vCPUs (AMD EPYC).", "PBEsol+U DFPT Γ-point phonons, permittivity and Born charges with their ground state (28 atoms, 45 k-points, further k-points of its own for the field's response, spin-polarised): 2.8 min on 16 vCPUs (Intel Xeon).", "Together these used 12 vCPU-hours."]}}